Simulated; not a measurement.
{"formula": "YNi4Al8", "space_group": "I4/mmm", "property": "Bader charges", "method": {"name": "r²SCAN, with Bader's analysis of the density", "program": "our DFT code", "known_error": "In our tests on over 100 crystals, our DFT code's and VASP's mean charges of an element differed by 0.01 e in the median, and by about 0.3 e at most, in perchlorates, where our DFT code's match a calculation with all the electrons."}, "notes": ["Sites are numbered by element in the order of the structure's list, and are given only where an element's atoms differ by 0.05 e or more.", "A Bader charge is not an oxidation state: in a salt it's usually smaller, and in an alloy it also counts how the atoms share the space.", "Our own script averages the atoms' charges, and gives any maximum of the density on a bond between two like atoms of a non-metal or metalloid to those atoms.", "Electrons between the atoms, as in an electride, count as an atom's unless the density has a maximum there."], "structure": {"cell": {"a": 8.539, "c": 5.051}, "sites": [["Y", "2a", 0, 0, 0], ["Ni", "8f", 0.25, 0.25, 0.25], ["Al", "8i", 0.3442, 0, 0], ["Al", "8j", 0.2774, 0.5, 0]], "relaxed_in": "r²SCAN", "starting_structure": "a calculated one from the Alexandria database"}, "values": {"mean_charges_e": {"Y": 1.54, "Ni": -2.2, "Al": 0.91}, "charges_of_unlike_sites_e": {"Al1": 0.75, "Al2": 1.06}, "mean_basin_volumes_Å3": {"Y": 14.8, "Ni": 20.3, "Al": 11.0}}, "ground_state": {"method": "r²SCAN", "program": "our DFT code", "energy_above_hull_meV_per_atom": 6, "magnetic_order": "none"}, "run_times": {"this_property": ["Our DFT code, r²SCAN single point with Bader charges (13 atoms, 500 k-points): 44 s on 4 vCPUs (AMD EPYC)."]}}